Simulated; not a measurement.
{"formula": "AgHfO(AsO4)", "space_group": "C2/c", "property": "point defect", "of": {"defect": "Hf vacancy"}, "method": {"name": "r²SCAN supercell at one k-point, searched from several starting structures in PBEsol, corrected for its size, and set against HSE06's band edges", "program": "VASP 6.6.1, with our DFT code for the band edges and the permittivity, and pydefect 0.10.1 for the correction"}, "notes": ["Charges from +2 to −4 were calculated, in a supercell of 80 atoms whose images lie 10.7 Å apart. There, at one mean-value k-point, away from Γ, VASP relaxed 52 defect structures with PBEsol, and then, with r²SCAN, the best at each charge that the defect held. A relaxation stops, often at its first step in the second functional, once it is predicted to gain under 4 meV more in the first or 8 meV in the second, and that gain is counted. One that runs out of steps may have up to 50 meV left. The size correction (after Kumagai and Oba) uses a static permittivity of 11.1 to 19.3 by axis.", "The band edges are HSE06's, by our DFT code, 3.7 eV apart. Aligned by the mean electrostatic potential, HSE06's valence-band top lies 0.84 eV below r²SCAN's, and its conduction-band bottom 0.45 eV above r²SCAN's, whose gap is 2.43 eV with the supercell's settings. These values leave out spin–orbit coupling, which narrows the ground state's gap by 0.05 eV. Unless it is said below, a deep level stays put while those edges move, so its depth changes by that edge's shift.", "The remaining notes are on the crystal's structure and ground state.", "r²SCAN puts Cu's and Ag's filled d levels too high, so such a compound's gap is typically 0.8 to 1.5 eV too narrow, and can close."], "caution": "Some of these results are doubtful; see the notes after them.", "values": {"stable_charges": null, "transition_levels": null, "formation_energy_with_fermi_level_at_valence_band_top_eV": null, "formation_energy_with_fermi_level_in_mid_gap_eV": null}, "structure": {"cell": {"a": 7.156, "b": 8.985, "c": 7.628, "beta": 115.67}, "sites": [["Ag", "4e", 0, 0.3226, 0.25], ["Hf", "4a", 0, 0, 0], ["As", "4e", 0, 0.6762, 0.25], ["O", "4e", 0, 0.0709, 0.25], ["O", "8f", 0.0878, 0.2169, 0.6196], ["O", "8f", 0.1858, 0.4387, 0.9025]], "relaxed_in": "r²SCAN", "starting_structure": "a calculated one from the Alexandria database"}, "ground_state": {"method": "r²SCAN", "program": "our DFT code", "energy_above_hull_meV_per_atom": 22, "magnetic_order": "none"}, "notes_on_the_results": {"notes": ["The defect's levels aren't settled, since the perfect crystal itself gains by the distortion that the defect sets off.", "What follows is what came out all the same, and none of it is settled. Started from the distortion around one of the defect's states, the perfect supercell falls by 0.26 eV in PBEsol, and each state's energy may hold a gain of that kind. As the Fermi level rises through the gap, the defect's charge goes from 0 to −1, then −3, then −4. (0/−1) lies 1.18 eV above the valence-band top and 2.53 eV below the conduction-band bottom. (−1/−3) isn't settled: it comes out 1.90 eV above the valence-band top and 1.82 eV below the conduction-band bottom, but would move towards the trapped hole's level by as much as that one is too deep, divided by its change of charge. The crossing (−1/−4) doesn't depend on that, and lies 2.09 eV above the valence-band top. (−3/−4) lies 2.49 eV above the valence-band top and 1.23 eV below the conduction-band bottom: its hole traps itself on a single Ag (one with 3 O neighbours). That comes from the closed shell's own orbital, counted from the band edge, which avoids the self-interaction that spreads such a carrier. This level moves with that edge, so HSE06's shift is no part of its depth.", "At a charge of −4, its 6 nearest O (at first 2.01 to 2.13 Å away) move by 0.1 to 0.5 Å outwards. At a charge of −1, with one unpaired electron and 66% of the atoms' spin on one Ag and one O, one Ag atom nearby moves 3.7 Å, into the empty site, and then has 5 O at 2.02 to 2.40 Å, and two O have formed a bond of 1.48 Å. At a charge of 0, one Ag atom nearby moves 3.7 Å, into the empty site, and then has 5 O at 1.98 to 2.38 Å, and two O have formed a bond of 1.48 Å. At a charge of −3 the defect has the trapped hole. 60% of its orbital is on one Ag, with 18% on one O and 6% on one Hf nearby. The Ag's 3 bonds to O, of 2.11 to 2.40 Å, shorten by between 0.02 and 0.19 Å.", "Formation energy, not settled: 4.19 eV with the Fermi level in mid-gap (4.86 eV at the valence-band top and −2.53 eV at the conduction-band bottom), with a chemical potential, counted from the element at 0 K, of −9.72 eV for Hf, in equilibrium with elemental Ag, solid HfO₂ from the Materials Project, solid Hf₂O(AsO₄)₂ (structure by analogy) and solid Ag₃AsO₄ (structure by analogy). By these energies the crystal can't form from O₂ at 1000 K and 1 bar (−1.10 eV for O), so, of the growths that its competing phases allow, the one that needs the least of that gas is taken, whether or not it is the best. Where the energy is below zero, the defect would form until it had moved the Fermi level. These energies put the crystal 22 meV per atom above its competing phases of other formulas, which is within the functional's error, so it is taken as level with them, which narrows the chemical potentials' range or fixes them.", "At a charge of −2 the defect can capture a hole from the valence-band top, which frees 2.22 eV. Its luminescence isn't settled, since its levels aren't, so these numbers are only for information. The atoms then rearrange, by 37.9 amu^½ Å in mass-weighted distance, and give 1.18 eV to phonons, so the emission peaks at 1.04 eV. Of that relaxation, 0.37 eV is the correction for the cell's size, mostly for the ions' polarisation beyond it. The motion and its forces are only those within the cell. An atom moves by 1.5 Å or more, so that distance is too long if a like site lies nearer. By the forces that set off that motion, the phonons' mean energy is 21 meV, and so the Huang–Rhys factor is 55. That makes the band 0.37 eV wide at half its height in the cold, and 0.60 eV at 300 K. The two states' parabolas cross 0.23 eV up, which is the classical barrier to capture without light. Any error in HSE06's gap passes into these energies. This capture is at the level (−1/−2), 2.22 eV above the valence-band top and 1.49 eV below the conduction-band bottom. That isn't among the levels above, since the state at a charge of −2 misses being stable by 0.32 eV where it comes nearest. In that state, with two unpaired electrons and 65% of the atoms' spin on three Ag and two O, its 6 nearest O (at first 2.01 to 2.13 Å away) move about 0.2 Å outwards.", "At a charge of −2 at least one starting structure didn't settle, or rearranged the whole cell, and is left out. At a charge of −2 or above, the vacancy's holes can bond the anions around it in many ways. So further starting structures brought those anions together, or moved one towards the empty site. The most promising new structures, if any, were also relaxed in r²SCAN, and count where it finds them clearly lower. A still lower one isn't ruled out. At a charge of +1, r²SCAN's own state would be stable. It is left out, since this method can't put a further hole's energy on the same footing as the trapped first one's, so the defect may well turn positive.", "These further numbers aren't settled. A state at a charge of +1 isn't counted, since this method can't put a further, loosely held hole on the same footing as the trapped first one. If it is counted, then by r²SCAN's own states, at +2, +1, 0, −1, −2, −3 and −4, without the trapped one, (+1/−1) lies 1.28 eV above the valence-band top.", "Each charge's spin was chosen at a k-point that splits degenerate levels, and in PBEsol unless another came close there, so a higher one may be the true one. At a charge of −1 and 0 it has in effect become Ag on Hf's site beside a vacancy of Ag. No barrier to that change was calculated, so a plain vacancy may persist, with other levels. Only the nearest neighbours are listed, so longer bonds may be left out."], "on_the_method": {"known_error": "This sort of defect wasn't checked systematically, but donors' levels deeper than 0.1 eV were 0.4 eV from measured ones on average, and anion vacancies' 0.6 eV; formation energies were 0.5 eV off for Schottky and Frenkel pairs, nearly all in halides, and a like calculation of neutral oxygen vacancies was 0.8 eV off."}}, "run_times": {"this_property": ["Our DFT code, r²SCAN single point (16 atoms, 45 k-points): 16 s on 4 vCPUs (Intel Xeon).", "Our DFT code, HSE06 single point (16 atoms, 45 k-points): 82 s on 16 vCPUs (Intel Xeon).", "Our DFT code, r²SCAN single point with band energies (16 atoms, 100 k-points, bands at 4 k-points): 27 s on 4 vCPUs (Intel Xeon).", "Our DFT code, r²SCAN DFPT Γ-point phonons, permittivity and Born charges with their ground state (16 atoms, 84 k-points, further k-points of its own for the field's response): 2.4 min on 16 vCPUs (Intel Xeon).", "pydefect, finite-size charge corrections, 52 runs: 2 to 4 s each on 4 vCPUs (AMD EPYC), summing to 2.1 min.", "Its runs, timed or not, include those on the perfect crystal, and any on an element, but not those behind its hull of competing phases."]}}